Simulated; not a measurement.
{"formula": "HgRh2Se4", "space_group": "Fd-3m", "property": "point defect", "of": {"defect": "La on Hg's site"}, "method": {"name": "r²SCAN supercell at one k-point, searched from several starting structures in PBEsol, corrected for its size, and set against HSE06's band edges", "program": "VASP 6.6.1, with our DFT code for the band edges and the permittivity, and pydefect 0.10.1 for the correction"}, "notes": ["Only the nearest neighbours are listed, so longer bonds may be left out."], "caution": "Some of these results are doubtful; see the notes after them.", "structure": {"origin_choice": 2, "cell": {"a": 10.717}, "sites": [["Hg", "8a", 0.125, 0.125, 0.125], ["Rh", "16d", 0.5, 0.5, 0.5], ["Se", "32e", 0.268, 0.268, 0.268]], "relaxed_in": "r²SCAN", "starting_structure": "a calculated one, made by putting other elements into a structure from the Materials Project or the Crystallography Open Database and relaxing it with the learned potential PET-OMat"}, "values": {"host_band_gap_eV": 0.95, "stable_charges": [1, 0], "further_charges_may_be_stable": true, "transition_levels": [{"charges": "+1/0", "above_valence_band_eV": 0.94, "below_conduction_band_eV": 0.01, "kind": "shallow donor"}], "formation_energy_with_fermi_level_at_valence_band_top_eV": {"+1": 1.37, "0": 2.31}, "formation_energy_with_fermi_level_in_mid_gap_eV": 1.84, "growth_for_these_energies": {"favours_the_defect": "most", "chemical_potentials_from_elements_at_0_K_eV": {"La": -4.92, "Hg": 0.0}, "in_equilibrium_with": ["elemental Hg", "solid HgRh₄Se₈ (structure by analogy)", "solid RhHg₄ from OQMD", "solid La₂Se₃ (structure by analogy)"]}}, "ground_state": {"method": "r²SCAN", "program": "our DFT code", "energy_above_hull_meV_per_atom": 2, "magnetic_order": "none"}, "notes_on_the_results": {"notes": ["Charges from +1 to −1 were calculated, in a supercell of 56 atoms whose images lie 10.7 Å apart. There, at one mean-value k-point, away from Γ, VASP relaxed ten defect structures with PBEsol, and then, with r²SCAN, the best at each charge that the defect held. A relaxation stops, often at its first step in the second functional, once it is predicted to gain under 4 meV more in the first or 8 meV in the second, and that gain is counted. One that runs out of steps may have up to 50 meV left. The size correction (after Kumagai and Oba) uses a static permittivity of 19.0, from our DFT code's perturbation theory with r²SCAN. That functional gives this crystal a direct gap of only 0.50 eV, so the permittivity is a rough one, from a coarse k-mesh that avoids the points of high symmetry.", "Aligned by the mean electrostatic potential, HSE06's valence-band top lies 0.28 eV below r²SCAN's, and its conduction-band bottom 0.26 eV above r²SCAN's, whose gap is 0.40 eV with the supercell's settings. These values leave out spin–orbit coupling, which narrows the ground state's gap by 0.09 eV. Unless it is said below, a deep level stays put while those edges move, so its depth changes by that edge's shift.", "The level (+1/0) is shallow: no deeper state of its electron was found by a search that began in PBEsol, and a hydrogen-like model with a calculated band mass of 0.3 free-electron masses binds it by roughly 0.011 eV.", "At a charge of +1, it has 4 Se at 2.79 Å, where Hg had 4 Se at 2.65 Å.", "These energies put the crystal 2 meV per atom above its competing phases of other formulas, which is within the functional's error, so it is taken as level with them, which narrows the chemical potentials' range or fixes them.", "Where La has a partly filled d or f shell, its levels are less sure, since r²SCAN misplaces such a shell. This method can miss carriers that trap themselves on low-spin Co in its oxides, so it may miss one on Rh here, and a shallow level may in truth be deep. At a charge of −1 the extra electrons spread widely from each of the search's usual starting structures that settled in PBEsol, whose conduction band lies too low. So four distorted starting structures were relaxed again at a k-point where that band lies 0.13 eV higher. None gave a settled structure with those electrons localised in the gap. A DX centre isn't ruled out.", "The remaining notes are on the crystal's structure and ground state.", "In r²SCAN, a gap as narrow as this crystal's is often half the real one, or less."], "on_the_method": {"known_error": "Twenty donors' levels were 0.15 eV from measured ones on average, but the seven deeper than 0.1 eV were 0.4 off and the worst 1.4; formation energies were 0.5 eV off for Schottky and Frenkel pairs, nearly all in halides, and a like calculation of neutral oxygen vacancies was 0.8 eV off."}}, "run_times": {"this_property": ["Our DFT code, r²SCAN single point (14 atoms, 3×3×3 k-mesh): 9 s on 4 vCPUs (Intel Xeon).", "Our DFT code, HSE06 single point with band energies (14 atoms, 4×4×4 k-mesh, bands at 2 k-points): 2.0 min on 16 vCPUs (Intel Xeon).", "Our DFT code, HSE06 single point (14 atoms, 4×4×4 k-mesh): 22 s on 16 vCPUs (AMD EPYC).", "Our DFT code, r²SCAN single point with band energies (14 atoms, 4×4×4 k-mesh, bands at 4 k-points): 17 s on 4 vCPUs (Intel Xeon).", "Our DFT code, r²SCAN DFPT permittivity and Born charges with their ground state (14 atoms, 3×3×3 k-mesh): 8.6 min on 4 vCPUs (Intel Xeon).", "Our DFT code, r²SCAN DFPT Γ-point phonons with their ground state (14 atoms, 3×3×3 k-mesh): 14 min on 16 vCPUs (Intel Xeon).", "pydefect, finite-size charge corrections, 9 runs: 2 to 3 s each on 4 vCPUs (Intel Xeon), summing to 22 s.", "Its runs, timed or not, include those on the perfect crystal, and any on an element, but not those behind its hull of competing phases."]}}